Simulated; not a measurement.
{"formula": "CaMgGe2O6", "space_group": "C2/c", "property": "phonon spectrum", "method": {"name": "harmonic phonons by finite displacements in r²SCAN", "program": "The DFT code for the forces and phonopy 4.13 for the interpolation, with our own scripts for the force constants and sums", "known_error": "In our tests of r²SCAN on insulators without moments, the highest optical frequency at Γ, without any longitudinal shift, was typically 1.3% from the measured one (91 crystals) and the entropy at 298 K 1.2% (62), with nine in ten within about 6 and 4%, but one soft polar mode was 30% too low."}, "notes": ["The force constants are from frozen waves at 6 distinct wavevectors, on a superlattice that is at least 10 Å across.", "The LO–TO splitting is from Born charges and ε∞ found by perturbation theory with r²SCAN.", "The optical frequencies at Γ are without the shift of the longitudinal modes.", "The sums over the modes are given whether or not the crystal survives to each temperature, and leave out anharmonicity and thermal expansion.", "An instability between the calculated wavevectors could be missed, as could a weak one to a uniform strain.", "The Debye temperature is that of a Debye spectrum with the same mean frequency, and can lie far from the usual one, which rests on the sound waves.", "The dispersion's lines are in the reciprocal axes of the conventional cell, and run from Γ up to the wave that doubles the primitive cell. A point with * is interpolated, which is least sure for the lowest branches, and can make a real mode imaginary. At ζ = 0 the longitudinal modes have their shift for that direction.", "Wavevectors q are in the reciprocal axes of the conventional cell.", "The remaining notes are on the crystal's structure and ground state.", "A crystal with this formula and space group has been made, but this one began from another, predicted structure, and needn't have the same arrangement of atoms.", "The gap in r²SCAN is typically 20 to 30% too narrow, by our tests."], "structure": {"cell": {"a": 9.822, "b": 9.624, "c": 5.257, "beta": 99.75}, "sites": [["Ca", "4e", 0, 0.0988, 0.25], ["Mg", "4e", 0, 0.7221, 0.25], ["Ge", "8f", 0.1973, 0.4098, 0.2764], ["O", "8f", 0.1113, 0.2781, 0.1023], ["O", "8f", 0.1238, 0.1036, 0.6614], ["O", "8f", 0.1467, 0.4329, 0.5918]], "relaxed_in": "r²SCAN", "starting_structure": "a calculated one from the Alexandria database"}, "values": {"has_imaginary_modes": false, "highest_frequency_cm-1": 912, "optical_frequencies_at_gamma_cm-1": [60, 114, 138, 138, 146, 162, 166, 175, 184, 191, 195, 210, 214, 226, 228, 241, 252, 256, 258, 271, 274, 292, 303, 303, 303, 308, 339, 345, 362, 363, 372, 375, 388, 394, 398, 410, 435, 442, 445, 487, 489, 507, 531, 554, 560, 662, 663, 699, 707, 755, 765, 791, 799, 848, 861, 865, 867], "highest_longitudinal_frequency_at_gamma_cm-1": 912, "frequencies_at_zone_boundary_cm-1": {"q = (1/2, 1/2, 0)": [72, 75, 76, 88, 109, 122, 139, 142, 164, 172, 174, 190, 191, 198, 208, 221, 230, 236, 240, 244, 249, 268, 273, 279, 286, 290, 305, 308, 319, 343, 353, 365, 366, 379, 382, 386, 394, 416, 422, 423, 454, 455, 487, 491, 515, 532, 550, 569, 661, 663, 707, 710, 772, 781, 803, 803, 849, 858, 867, 904], "q = (0, 0, 1/2)": [76, 76, 107, 107, 130, 130, 139, 139, 175, 175, 183, 183, 190, 190, 213, 213, 220, 220, 228, 228, 248, 248, 259, 259, 273, 273, 303, 303, 320, 320, 346, 346, 366, 366, 401, 401, 403, 403, 430, 430, 448, 448, 518, 518, 544, 544, 556, 556, 687, 687, 712, 712, 772, 772, 796, 796, 853, 853, 869, 869], "q = (1, 0, 0)": [86, 90, 102, 104, 105, 130, 139, 140, 163, 175, 176, 177, 199, 201, 205, 223, 226, 235, 237, 239, 239, 263, 265, 286, 289, 290, 311, 320, 334, 338, 342, 350, 362, 372, 390, 397, 397, 413, 415, 418, 460, 474, 486, 489, 502, 532, 539, 576, 661, 663, 693, 749, 757, 770, 784, 830, 849, 852, 866, 909], "q = (1/2, 1/2, 1/2)": [90, 92, 119, 134, 138, 141, 146, 147, 155, 162, 177, 186, 187, 187, 201, 206, 221, 223, 227, 230, 243, 255, 256, 265, 274, 283, 302, 319, 325, 327, 346, 352, 358, 364, 382, 396, 403, 404, 427, 436, 441, 442, 512, 512, 543, 544, 561, 565, 688, 689, 704, 709, 771, 778, 792, 795, 854, 859, 862, 876], "q = (1, 0, 1/2)": [115, 115, 134, 134, 139, 139, 144, 144, 163, 163, 174, 174, 184, 184, 195, 195, 213, 213, 226, 226, 254, 254, 274, 274, 292, 292, 317, 317, 321, 321, 353, 353, 359, 359, 374, 374, 410, 410, 424, 424, 439, 439, 507, 507, 545, 545, 567, 567, 687, 687, 705, 705, 768, 768, 801, 801, 859, 859, 869, 869]}, "dispersion_cm-1": {"(ζ, 0, 0)": {"ζ = 0": [0, 0, 0, 60, 114, 138, 145, 146, 162, 171, 175, 184, 191, 197, 210, 226, 228, 233, 241, 252, 256, 271, 274, 292, 303, 303, 303, 308, 318, 339, 347, 362, 363, 375, 378, 394, 398, 404, 410, 435, 442, 445, 489, 489, 525, 531, 554, 560, 662, 663, 699, 707, 765, 791, 799, 828, 848, 861, 867, 898], "ζ = 1/2*": [58, 60, 81, 98, 119, 127, 134, 141, 155, 160, 174, 181, 203, 206, 212, 220, 225, 236, 240, 245, 250, 270, 276, 284, 286, 298, 300, 322, 332, 343, 351, 351, 358, 367, 385, 394, 397, 412, 414, 420, 453, 455, 488, 490, 518, 531, 543, 571, 661, 663, 700, 715, 772, 784, 786, 828, 847, 862, 863, 904], "ζ = 1": [86, 90, 102, 104, 105, 130, 139, 140, 163, 175, 176, 177, 199, 201, 205, 223, 226, 235, 237, 239, 239, 263, 265, 286, 289, 290, 311, 320, 334, 338, 342, 350, 362, 372, 390, 397, 397, 413, 415, 418, 460, 474, 486, 489, 502, 532, 539, 576, 661, 663, 693, 749, 757, 770, 784, 830, 849, 852, 866, 909]}, "(0, ζ, 0)": {"ζ = 0": [0, 0, 0, 60, 114, 138, 139, 146, 162, 166, 175, 186, 191, 195, 210, 214, 228, 241, 251, 252, 256, 258, 271, 276, 293, 303, 303, 303, 308, 339, 345, 362, 372, 375, 388, 394, 398, 403, 427, 435, 445, 487, 489, 498, 507, 531, 554, 569, 662, 663, 699, 750, 755, 765, 792, 799, 848, 861, 865, 905], "ζ = 1/2*": [53, 71, 94, 100, 106, 111, 135, 146, 154, 172, 179, 185, 200, 204, 207, 207, 222, 234, 243, 248, 251, 266, 280, 281, 288, 288, 297, 301, 326, 343, 350, 361, 362, 380, 385, 394, 398, 401, 424, 428, 452, 484, 487, 489, 504, 533, 550, 573, 662, 663, 696, 749, 755, 769, 786, 815, 848, 857, 865, 907], "ζ = 1": [86, 90, 102, 104, 105, 130, 139, 140, 163, 175, 176, 177, 199, 201, 205, 223, 226, 235, 237, 239, 239, 263, 265, 286, 289, 290, 311, 320, 334, 338, 342, 350, 362, 372, 390, 397, 397, 413, 415, 418, 460, 474, 486, 489, 502, 532, 539, 576, 661, 663, 693, 749, 757, 770, 784, 830, 849, 852, 866, 909]}, "(0, 0, ζ)": {"ζ = 0": [0, 0, 0, 60, 114, 138, 139, 146, 162, 169, 175, 184, 191, 198, 210, 215, 226, 228, 241, 252, 256, 259, 271, 274, 292, 303, 303, 304, 308, 339, 362, 363, 364, 372, 375, 394, 398, 410, 420, 435, 442, 445, 489, 501, 531, 554, 558, 560, 662, 699, 707, 716, 765, 783, 791, 799, 848, 861, 867, 890], "ζ = 1/4*": [48, 54, 80, 115, 121, 135, 139, 159, 161, 163, 166, 167, 186, 197, 200, 205, 224, 228, 240, 243, 251, 259, 264, 267, 273, 279, 303, 323, 333, 339, 347, 356, 364, 367, 382, 390, 400, 413, 423, 426, 445, 449, 503, 514, 532, 554, 555, 560, 671, 696, 708, 715, 766, 780, 794, 798, 850, 858, 864, 883], "ζ = 1/2": [76, 76, 107, 107, 130, 130, 139, 139, 175, 175, 183, 183, 190, 190, 213, 213, 220, 220, 228, 228, 248, 248, 259, 259, 273, 273, 303, 303, 320, 320, 346, 346, 366, 366, 401, 401, 403, 403, 430, 430, 448, 448, 518, 518, 544, 544, 556, 556, 687, 687, 712, 712, 772, 772, 796, 796, 853, 853, 869, 869]}}, "density_of_states": {"bin_width_cm-1": 50, "percent_of_modes": [0, 4, 9, 11, 11, 9, 8, 9, 8, 2, 6, 3, 0, 4, 2, 5, 2, 6, 0]}, "mean_frequency_cm-1": 392, "mean_frequency_by_element_cm-1": {"Ca": 249, "Mg": 281, "Ge": 294, "O": 468}, "debye_temperature_of_the_mean_frequency_K": 753, "widest_gap_cm-1": 83, "branch_groups": [{"branches": 48, "range_cm-1": [0, 578], "kinetic_energy_percent": {"O": 53, "Ge": 22, "Ca": 12, "Mg": 12}}, {"branches": 8, "range_cm-1": [661, 830], "kinetic_energy_percent": {"O": 88, "Ge": 11}}, {"branches": 4, "range_cm-1": [846, 912], "kinetic_energy_percent": {"O": 87, "Ge": 12}}], "zero_point_energy_meV_per_atom": 73.0, "vibrational_free_energy_meV_per_atom": {"50 K": 73, "100 K": 72, "200 K": 64, "298 K": 49, "600 K": -31, "1000 K": -192}, "vibrational_entropy_J_per_K_mol_atoms": {"50 K": 0.9, "100 K": 3.9, "200 K": 11.3, "298 K": 17.8, "600 K": 32.4, "1000 K": 44.4}, "isochoric_heat_capacity_J_per_K_mol_atoms": {"50 K": 2.2, "100 K": 7.1, "200 K": 14.3, "298 K": 18.3, "600 K": 22.7, "1000 K": 24.1}, "isochoric_specific_heat_at_298_K_J_per_g_K": 0.599, "mean_on_site_force_constant_N_per_m": {"Ca": 176, "Mg": 141, "Ge": 570, "O": 257}, "rms_displacement_along_one_axis_at_298_K_Å": {"Ca": 0.084, "Mg": 0.092, "Ge": 0.068, "O": 0.085}, "rms_displacement_along_one_axis_at_0_K_Å": {"Ca": 0.047, "Mg": 0.056, "Ge": 0.035, "O": 0.056}, "rms_displacement_by_axis_at_298_K_Å": {"Ca": {"a": 0.102, "b": 0.073, "c": 0.079}, "Mg": {"a": 0.106, "b": 0.094, "c": 0.08}, "Ge": {"a": 0.067, "b": 0.072, "c": 0.065}, "O": {"a": 0.088, "b": 0.087, "c": 0.082}}}, "ground_state": {"method": "r²SCAN", "program": "dft", "energy_above_hull_meV_per_atom": 70, "magnetic_order": "none"}, "notes_on_the_results": {"notes": ["The zone's boundary is listed only where a wave doubles the cell. The softest mode there has 51% of its kinetic energy on Ge, 26% on O and 16% on Ca.", "The remaining notes are on the crystal's structure and ground state.", "The crystal lies 70 meV per atom above another structure of this formula, one from OQMD in space group C2/c too but with its atoms arranged differently."]}, "run_times": {"this_property": ["r²SCAN single point (20 atoms, 64 k-points): 17 s on 4 vCPUs (AMD EPYC).", "r²SCAN single point, 138 runs: from 7 s (20 atoms, 64 k-points) to 28 s (40 atoms, 32 k-points) on 16 vCPUs (AMD EPYC), summing to 38 min.", "r²SCAN DFPT permittivity and Born charges with their ground state (20 atoms, 40 k-points, further k-points of its own for the field's response): 22 s on 16 vCPUs (AMD EPYC).", "phonopy, phonon spectrum and thermal properties from given force constants (20 atoms): 5 s on 4 vCPUs (AMD EPYC).", "phonopy, phonon density of states from given force constants (20 atoms): 3 s on 4 vCPUs (AMD EPYC).", "phonopy, phonon dispersion from given force constants (20 atoms): 2 s on 4 vCPUs (AMD EPYC).", "Together these used 10 vCPU-hours."]}}